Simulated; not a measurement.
{"material": "amorphous Sn₄₅Al₂₈In₂₇ oxide", "family": "amorphous oxide semiconductors", "design": {"base": "Sn", "second": "Al", "second_percent": 28, "third": "In", "third_percent": 27, "fourth": null, "fourth_percent": 0}, "nominal_atomic_percent": {"Al": 10.28, "In": 9.91, "O": 63.3, "Sn": 16.51}, "method": "One cell of this glass, which learned potentials quenched from the melt and DFT then relaxed. One cell's values scatter about the glass's. Springs kept the hot anions from pairing. So fast a quench leaves more disorder than a real glass has, and the composition may really crystallise or unmix. VASP then calculated the cells in r²SCAN+rVV10 at one k-point, without spin. A cell counts as relaxed if no force is over 0.15 eV/Å. A learned potential proposes how the ions follow a strain or a field, and directions in which it slides are pinned. That can leave one cell's modulus a fifth too high. The moduli are Voigt's averages, an upper bound. Neighbours are counted within 1.32 times the cation's usual distance to its three nearest anions, and their means are over the cations. The mean bond length averages each kind of bond's median. The formation energy is from the elements' crystals and molecules, whose runs had their own cutoff and k-meshes, with no correction. The electrons' responses are plain r²SCAN's. ε∞ is from our DFT code, by perturbation theory on a 3×3×3 mesh, with the cells as VASP had relaxed them. The ions' part of κ is VASP's, with Born charges from a finite field at one k-point. The spectrum is VASP's, of independent electrons on a 3×3×3 mesh, with the empty bands raised by HSE06's shift. Tauc's line is fitted where α is 30,000 to 200,000 per cm, and no gap is given where it ends well below the cells' lowest transitions. The index is at 633 nm, from our DFT code's ε∞, with that spectrum's dispersion.", "check_against_measurements": {"summary": "Against measurements on dense films and bulk glasses of oxides and oxynitrides, this method's mean error, and its root-mean-square error in a change, were: density 1% low and 5% (45 cases); Young's modulus 18% low and 21% (29 cases); index 1% high and 3% (34 cases); dielectric constant κ 3% low and 37% (76 cases); Tauc gap 13% low and 23% (31 cases, and 1 with no value). Over amorphous materials of all sorts, they were 1% high and 2% for 50 bond lengths, and 1% high and 13% for 53 coordination numbers. No formation energy or thermal conductivity was compared. Those cases had ε∞ from VASP's finite field at one k-point, so the index and κ with our DFT code's ε∞ haven't been compared with measurements.", "properties": {"density": {"bar": "met", "least_change_taken_as_resolved": "12%"}, "Young's modulus": {"bar": "missed, with an error in a change of 21% (23% among films), against a bar of 11% and 64% for predicting no change", "least_change_taken_as_resolved": "26%"}, "refractive index": {"bar": "missed, with an error in a change of 4.1% among films, against a bar of 3.5% and 19% for predicting no change", "least_change_taken_as_resolved": "7%"}, "dielectric constant κ": {"bar": "missed, with an error in a change of 37% (45% among films), against a bar of 15% and 90% for predicting no change", "least_change_taken_as_resolved": "57%"}, "mean bond length": {"bar": "missed, with an error in a change of 2.7% among films, against a bar of 2% and 22% for predicting no change", "least_change_taken_as_resolved": "4%"}, "mean coordination number": {"bar": "missed, with an error in a change of 13% (15% among films), against a bar of 10% and 69% for predicting no change", "least_change_taken_as_resolved": "17%"}}}, "atoms_in_the_cell": {"Al": 10, "In": 10, "O": 62, "Sn": 16}, "density_g_per_cm3": 5.769, "youngs_modulus_gpa": 125.541, "mean_coordination": 5.444, "mean_bond_length_angstrom": 2.039, "formation_energy_ev_per_atom": -2.114, "static_dielectric_constant": 11.892, "refractive_index": 2.011, "tauc_gap_ev": 2.539, "bulk_modulus_gpa": 117.288, "shear_modulus_gpa": 47.496, "electronic_dielectric_constant": 3.875, "hse06_gap_between_levels_at_gamma_ev": 2.159, "failures": [], "structure_from_the_learned_potential": {"cubic_cell_side_angstrom": 10.767, "positions_angstrom": {"Al": [[1.961, 5.91, 10.371], [7.324, 1.403, 10.692], [4.404, 1.512, 1.413], [5.172, 5.935, 4.325], [0.339, 8.636, 10.73], [8.93, 4.773, 2.688], [3.134, 2.092, 8.216], [0.738, 3.904, 7.018], [1.616, 2.523, 4.338], [1.957, 0.002, 0.202]], "In": [[2.686, 4.549, 2.497], [3.674, 5.157, 6.85], [5.912, 2.983, 8.067], [6.396, 8.825, 3.264], [10.736, 1.358, 9.148], [4.717, 8.19, 6.683], [1.652, 7.092, 5.287], [10.093, 6.88, 8.396], [4.728, 2.467, 4.685], [4.792, 10.465, 9.328]], "O": [[4.49, 0.512, 5.591], [4.017, 3.155, 7.095], [8.447, 8.78, 3.811], [3.966, 1.058, 3.064], [3.665, 0.278, 0.377], [7.43, 4.325, 7.313], [5.658, 5.265, 10.618], [10.473, 7.586, 4.613], [0.904, 7.827, 7.311], [7.353, 2.765, 9.557], [2.978, 5.653, 8.963], [4.266, 8.951, 3.088], [0.958, 9.94, 9.624], [6.478, 10.57, 10.589], [8.616, 5.763, 9.631], [8.757, 0.288, 9.527], [10.303, 5.25, 1.813], [8.684, 5.205, 4.474], [5.537, 4.55, 5.339], [0.426, 2.933, 5.568], [8.683, 2.319, 4.898], [8.474, 10.671, 6.276], [7.368, 8.134, 1.417], [2.834, 9.064, 5.949], [2.048, 6.456, 3.183], [2.921, 0.342, 8.21], [1.699, 5.224, 6.301], [6.771, 0.204, 3.74], [3.781, 8.642, 8.634], [6.587, 3.078, 3.472], [9.611, 2.323, 7.607], [6.109, 8.966, 5.427], [10.017, 9.095, 1.331], [3.975, 3.224, 1.473], [6.127, 2.087, 1.083], [0.942, 1.415, 0.299], [9.181, 8.551, 9.606], [6.648, 6.863, 4.185], [1.748, 4.488, 0.528], [1.526, 2.792, 8.203], [9.961, 3.109, 10.172], [4.621, 1.873, 9.226], [0.138, 10.745, 7.291], [1.784, 9.151, 0.951], [6.215, 7.821, 9.856], [8.609, 7.795, 7.022], [1.199, 2.981, 2.728], [9.931, 0.388, 3.873], [1.72, 0.868, 4.873], [3.037, 3.571, 4.429], [0.623, 7.027, 10.124], [10.261, 4.934, 7.729], [1.633, 9.141, 3.532], [3.253, 6.898, 0.477], [6.363, 10.142, 7.799], [7.477, 5.219, 1.738], [9.116, 3.041, 2.282], [3.885, 6.704, 5.282], [4.709, 5.468, 2.708], [6.404, 2.117, 6.163], [5.181, 6.391, 7.653], [8.407, 0.69, 1.257]], "Sn": [[1.791, 9.56, 7.701], [8.477, 7.224, 5.065], [5.778, 4.083, 1.611], [10.361, 9.251, 3.375], [8.181, 1.491, 3.103], [10.092, 1.217, 5.887], [7.426, 3.801, 5.36], [8.375, 9.683, 8.011], [0.136, 3.401, 1.115], [8.227, 9.63, 0.383], [3.161, 10.399, 4.323], [8.835, 3.903, 8.735], [2.804, 7.95, 2.159], [6.479, 0.116, 5.81], [7.286, 6.485, 0.136], [4.544, 6.796, 9.544]]}}, "structure_relaxed_by_dft": {"cubic_cell_side_angstrom": 10.745, "positions_angstrom": {"Al": [[1.968, 5.887, 10.337], [7.315, 1.396, 10.668], [4.397, 1.505, 1.41], [5.164, 5.936, 4.307], [0.31, 8.608, 10.687], [8.923, 4.771, 2.682], [3.119, 2.087, 8.194], [0.751, 3.905, 7.001], [1.606, 2.526, 4.337], [1.944, 10.736, 0.214]], "In": [[2.677, 4.545, 2.487], [3.674, 5.142, 6.81], [5.878, 3.024, 8.071], [6.383, 8.824, 3.261], [10.709, 1.34, 9.134], [4.719, 8.181, 6.675], [1.653, 7.085, 5.274], [10.077, 6.851, 8.37], [4.711, 2.461, 4.689], [4.782, 10.45, 9.309]], "O": [[4.479, 0.507, 5.595], [3.995, 3.135, 7.056], [8.433, 8.78, 3.8], [3.957, 1.048, 3.061], [3.654, 0.266, 0.381], [7.413, 4.341, 7.301], [5.659, 5.234, 10.577], [10.456, 7.578, 4.6], [0.891, 7.811, 7.292], [7.328, 2.758, 9.54], [2.982, 5.624, 8.928], [4.261, 8.931, 3.075], [0.948, 9.925, 9.604], [6.45, 10.541, 10.583], [8.607, 5.742, 9.61], [8.729, 0.282, 9.511], [10.295, 5.249, 1.799], [8.676, 5.193, 4.463], [5.516, 4.554, 5.332], [0.414, 2.936, 5.561], [8.658, 2.322, 4.892], [8.461, 10.644, 6.258], [7.342, 8.101, 1.421], [2.825, 9.047, 5.938], [2.036, 6.446, 3.173], [2.914, 0.341, 8.193], [1.693, 5.228, 6.286], [6.755, 0.222, 3.742], [3.771, 8.62, 8.622], [6.561, 3.082, 3.468], [9.564, 2.294, 7.594], [6.098, 8.957, 5.409], [9.988, 9.063, 1.329], [3.966, 3.216, 1.479], [6.121, 2.078, 1.088], [0.936, 1.406, 0.317], [9.191, 8.527, 9.599], [6.648, 6.85, 4.176], [1.749, 4.464, 0.515], [1.511, 2.783, 8.189], [9.922, 3.085, 10.158], [4.599, 1.887, 9.218], [0.124, 10.703, 7.272], [1.767, 9.111, 0.94], [6.224, 7.801, 9.824], [8.587, 7.778, 7.003], [1.187, 2.969, 2.726], [9.919, 0.4, 3.863], [1.721, 0.873, 4.884], [3.028, 3.575, 4.422], [0.633, 7.001, 10.091], [10.236, 4.91, 7.705], [1.634, 9.139, 3.515], [3.263, 6.874, 0.47], [6.354, 10.107, 7.792], [7.468, 5.21, 1.736], [9.093, 3.041, 2.263], [3.881, 6.707, 5.263], [4.703, 5.47, 2.692], [6.392, 2.12, 6.182], [5.188, 6.368, 7.632], [8.389, 0.675, 1.263]], "Sn": [[1.784, 9.539, 7.683], [8.471, 7.214, 5.045], [5.769, 4.074, 1.61], [10.344, 9.247, 3.36], [8.161, 1.5, 3.095], [10.07, 1.218, 5.873], [7.405, 3.799, 5.356], [8.37, 9.658, 7.99], [0.135, 3.386, 1.108], [8.194, 9.599, 0.388], [3.155, 10.378, 4.321], [8.814, 3.882, 8.713], [2.803, 7.932, 2.148], [6.47, 0.126, 5.81], [7.282, 6.462, 0.134], [4.546, 6.775, 9.513]]}}, "run_times": ["r²SCAN response to a field in our DFT code, 4 runs (98 to 101 atoms): 25 to 28 s each on one H100."]}